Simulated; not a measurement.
{"formula": "BP", "space_group": "F-43m", "property": "point defect", "of": {"defect": "Be on B's site"}, "method": {"name": "HSE06 supercell at one k-point, with the atoms relaxed from where r²SCAN left them after a search in PBEsol, and corrected for its size, with r²SCAN's changes of energy in a larger supercell of 128 atoms", "program": "VASP 6.6.1, with our DFT code for the band gap and the permittivities, and pydefect 0.10.1 for the correction", "known_error": "Only two deep acceptors' levels were checked, which were 0.06 and 0.13 eV deeper than measured; those tests had no larger supercell and no relaxation in the hybrid."}, "notes": ["Charges from +1 to −1 were calculated, in a supercell of 54 atoms whose images lie 9.6 Å apart. There, at one mean-value k-point, away from Γ, VASP relaxed six defect structures with PBEsol, and then, with r²SCAN, the best at each charge that the defect held. A relaxation stops, often at its first step in the second functional, once it is predicted to gain under 4 meV more in the first or 8 meV in the second, and that gain is counted. One that runs out of steps may have up to 50 meV left. The size correction (after Kumagai and Oba) uses a static permittivity of 8.8.", "The remaining notes are on the crystal's structure and ground state.", "The gap in r²SCAN is typically 20 to 30% too narrow, by our tests."], "values": {}, "structure": {"cell": {"a": 4.537}, "sites": [["B", "4a", 0, 0, 0], ["P", "4c", 0.25, 0.25, 0.25]], "relaxed_in": "r²SCAN", "starting_structure": "a measured one from the Crystallography Open Database"}, "ground_state": {"method": "r²SCAN", "program": "our DFT code", "energy_above_hull_meV_per_atom": 0, "magnetic_order": "none"}, "notes_on_the_results": {"notes": ["VASP then relaxed the perfect cell and three of the defect's structures in HSE06, on the same lattice. The perfect cell's atoms hardly moved. The valence-band top is the perfect cell's highest level, moved by r²SCAN's step from its k-point to the true top, and the gap of 2.0 eV is HSE06's by our DFT code.", "With r²SCAN, VASP also relaxed the states that are stable or nearly so in a larger supercell, of 128 atoms whose images lie 12.8 Å apart, and corrected them likewise. That changed their energies by −0.10 eV at +1, −0.05 eV at 0 and −0.06 eV at −1. HSE06 wasn't run in that cell, and its energies at those charges are given the same changes.", "Its levels in HSE06 aren't settled, since at a charge of +1 and 0 a carrier has a wide orbital, which in so small a cell gains up to 0.2 eV too much by exchange with itself.", "Counting from the valence-band top, the study from r²SCAN's energies, in the same gap, has (0/−1) at 0.21 eV.", "These further numbers aren't settled. By HSE06's own states, at +1, 0 and −1, (+1/0) lies 0.14 eV above the valence-band top, and (0/−1) lies 0.41 eV above the valence-band top. The energy of so spread a hole depends on the cell. At its one k-point, the perfect crystal's highest filled level lies 0.30 eV below the valence-band top, and the hole gains up to 0.21 eV by exchange with itself."]}, "run_times": {"this_property": ["Our DFT code, r²SCAN single point (2 atoms, 7×7×7 k-mesh): 2 s on 4 vCPUs (AMD EPYC).", "Our DFT code, HSE06 single point with band energies (2 atoms, 9×9×9 k-mesh, bands at 3 k-points): 10 s on 16 vCPUs (AMD EPYC).", "Our DFT code, r²SCAN single point with band energies (2 atoms, 9×9×9 k-mesh, bands at 4 k-points): 2 s on 4 vCPUs (AMD EPYC).", "Our DFT code, r²SCAN DFPT Γ-point phonons, permittivity and Born charges with their ground state (2 atoms, 7×7×7 k-mesh, 7×7×7 k-mesh for the density and further k-points of its own for the field's response): 4 s on 4 vCPUs (AMD EPYC).", "pydefect, finite-size charge corrections, 10 runs: 2 s each on 4 vCPUs, summing to 20 s.", "Its runs, timed or not, include those on the perfect crystal, and the semilocal search for the defect's structures."]}}